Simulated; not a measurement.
{"formula": "Co4CuAl12", "space_group": "C2/m", "property": "plasma frequency and Fermi velocity", "method": {"name": "r²SCAN", "program": "The DFT code and BoltzTraP2 26.3.1", "known_error": "In our tests on 28 metals, its plasma frequencies missed the measured ones by 13% in the median and were mostly too high, most of all in the magnets Fe and FeSn, at 1.7 and 2.6 times the measured."}, "notes": ["BoltzTraP2 interpolated the bands from 1691 irreducible k-points. The sums over the Fermi surface are at 300 K, without spin–orbit coupling. The plasma frequency is Drude's, unscreened. All electrons are taken to have one mean free path λ, which isn't calculated. Correlations that make electrons heavier are left out.", "The remaining notes are on the crystal's structure and ground state.", "r²SCAN puts the magnetic metals Cr, Fe and Co too low in energy beside many of their compounds, so one that has been made can seem unstable, most of all where that element is among its competing phases."], "structure": {"cell": {"a": 15.128, "b": 7.952, "c": 12.267, "beta": 108.17}, "sites": [["Co", "4i", 0.1004, 0, 0.5178], ["Co", "4i", 0.1028, 0, 0.8691], ["Co", "4i", 0.4078, 0, 0.5044], ["Co", "4i", 0.4132, 0, 0.1098], ["Co", "8j", 0.1823, 0.2818, 0.22], ["Cu", "2a", 0, 0, 0], ["Cu", "4i", 0.4114, 0, 0.7136], ["Al", "4h", 0, 0.2493, 0.5], ["Al", "4i", 0.02, 0, 0.6683], ["Al", "4i", 0.1619, 0, 0.2171], ["Al", "4i", 0.199, 0, 0.7304], ["Al", "4i", 0.2621, 0, 0.5425], ["Al", "4i", 0.2648, 0, 0.9639], ["Al", "4i", 0.4248, 0, 0.9124], ["Al", "4i", 0.4435, 0, 0.3248], ["Al", "8j", 0.0081, 0.2344, 0.173], ["Al", "8j", 0.129, 0.223, 0.3896], ["Al", "8j", 0.1306, 0.2085, 0.021], ["Al", "8j", 0.1796, 0.2841, 0.8376], ["Al", "8j", 0.1858, 0.2868, 0.6141]], "relaxed_in": "r²SCAN", "starting_structure": "a calculated one from the Materials Project"}, "values": {"plasma_frequency_eV": 2.6, "rms_fermi_velocity_1e5_m_per_s": 3.88, "resistivity_times_mean_free_path_1e-16_ohm_m2": 30.1, "lowest_plasma_frequency_eV": 1.64, "highest_plasma_frequency_eV": 3.76, "resistivity_times_mean_free_path_along_best_axis_1e-16_ohm_m2": 15.3, "resistivity_times_mean_free_path_along_worst_axis_1e-16_ohm_m2": 63.7}, "ground_state": {"method": "r²SCAN", "program": "dft", "energy_above_hull_meV_per_atom": 2, "magnetic_order": "none"}, "notes_on_the_results": {"notes": ["The plasma frequency is 3.76 eV along b, 1.86 at 2° from the normal to the bc plane and 1.64 at 2° from c, with a root mean square of 2.60. On their own k-mesh, these sums have 0.24 states per eV and atom at the Fermi level.", "The resistivity times λ is 15.3 × 10⁻¹⁶ Ω m² along b, 54.5 at 6° from the normal to the bc plane and 63.7 at 6° from c, with a harmonic mean of 30.1."]}, "run_times": {"this_property": ["r²SCAN single point with band energies, 13 runs (51 atoms, 72 k-points): from 46 s (bands at 35 k-points) to 5.9 min (bands at 320 k-points) on 16 vCPUs (Intel Xeon), summing to 39 min.", "BoltzTraP2, band interpolation and Boltzmann transport, 5 runs (51 atoms, 10 bands): from 2 s (112 irreducible k-points) to 11 s (1,691 irreducible k-points) on 4 vCPUs (AMD EPYC), summing to 23 s.", "Together these used 10 vCPU-hours."]}}